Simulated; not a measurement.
{"formula": "FeS2", "space_group": "Pa-3", "property": "relaxed structure and ground state", "method": {"name": "r²SCAN+D3", "program": "dft", "in_general": "The crystal is relaxed with density functional theory in a plane-wave PAW code, using r²SCAN+D3, with spin. That is r²SCAN, a meta-GGA functional, with the D3(BJ) correction for dispersion forces. DFT starts from a learned potential's guess (PET-MAD or PET-OMat) where that lies near the starting structure, and from the starting structure too where the guess goes far. A few collinear magnetic orders are tried wherever a moment survives, and the relaxation keeps the starting symmetry unless such an order lowers it. All this is at 0 K, for perfectly ordered crystals, without zero-point energy, spin–orbit coupling or a Hubbard U. D3 adds an attraction between pairs of atoms, whose strength goes by their elements and their numbers of neighbours. It is used with Becke–Johnson damping and without its three-body term. D4 has one, but its pair terms differ too, since they depend on charges and have other fitted numbers. In the binding between layers, chains or molecules, that difference outweighed the triples in about half of 38 crystals that we compared. For some elements the pairs' strength can change abruptly with the number of neighbours, which put steps of up to 75 meV per atom in the energies of their measured crystals as we scaled the cells. Such steps turned up with Cr, Mn, Fe, Co, Ni, Ge, Mo, Tc, Ru, Pd, In, Sn, W, Re, Tl and Pb, though seldom with some of them."}, "notes": ["The dispersion term of r²SCAN+D3 can change abruptly with an atom's number of neighbours. As we scaled measured crystals' cells, this put steps of up to 43 meV per atom in the energies of some with Fe. We didn't check this crystal or its elements' references for such a step. One could make its cell and energy wrong."], "structure": {"cell": {"a": 5.375}, "sites": [["Fe", "4a", 0, 0, 0], ["S", "8c", 0.3848, 0.3848, 0.3848]], "relaxed_in": "r²SCAN+D3", "starting_structure": "a measured one from the Crystallography Open Database", "before_relaxation": {"space_group": "Pa-3", "cell": {"a": 5.418}, "sites": [["Fe", "4a", 0, 0, 0], ["S", "8c", 0.3848, 0.3848, 0.3848]]}}, "values": {"volume_Å3_per_atom": 12.94, "density_g_per_cm3": 5.13, "formation_energy_eV_per_atom": -0.575, "band_gap_eV": 0.88, "least_direct_gap_eV": 0.96, "magnetic_order": "none"}, "measured": ["Measured at 295 K: a = 5.418 Å (Zuñiga-Puelles et al., Dalton Transactions, 2019; COD 7700358). The relaxed volume is 2.4% smaller. In the measured cell, the relaxed fractional coordinates put every atom within 0.01 Å of its measured place."], "notes_on_the_results": {"notes": ["Relaxed FeS₂: space group Pa-3, 12 atoms in the primitive cell, 12.94 Å³ per atom, 5.13 g/cm³", "Neighbours: Fe has 6 S at 2.25 Å [FeS₆ octahedron, angles 86 to 94°]. S has 1 S at 2.15 Å and 3 Fe at 2.25 Å. The shortest Fe–Fe distance is 3.80 Å.", "Formation energy: −0.575 eV per atom, from ferromagnetic bcc Fe (space group Im-3m) and orthorhombic S₈ (space group Fddd).", "Magnetism: no moments. No lower state came from starting with parallel or opposed spins.", "Band gap (r²SCAN+D3): 0.88 eV, indirect, from a point near k = (0.45, 0, 0) to Γ. The least direct gap is 0.96 eV, at Γ. Here k is in the reciprocal axes of the conventional cell."]}, "run_times": {"this_calculation": ["r²SCAN+D3 single point, 7 runs (12 atoms): from 3 s (5×5×5 k-mesh, light settings) to 47 s (250 k-points, spin-polarised, light settings) on 4 vCPUs (Intel Xeon), summing to 2.3 min.", "r²SCAN+D3 single point, 4 runs (spin-polarised, light settings): from 26 s (24 atoms, 128 k-points) to 6.8 min (24 atoms, 5×5×5 k-mesh) on 16 vCPUs (Intel Xeon), summing to 8.5 min.", "r²SCAN+D3 relaxation (12 atoms, 128 k-points, 5 steps): 16 s on 4 vCPUs (Intel Xeon).", "r²SCAN+D3 single point with band energies, 3 runs (12 atoms, 128 k-points): from 6 s (bands at 7 k-points) to 9 s (bands at 13 k-points) on 4 vCPUs (Intel Xeon), summing to 24 s.", "s-dftd3, D3 dispersion energies at several volumes (12 atoms): 2 s on 4 vCPUs (AMD EPYC).", "Together these used 2.5 vCPU-hours."]}}